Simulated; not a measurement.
{"formula": "AgTeCl", "space_group": "C2/m", "property": "band gap", "method": {"name": "HSE06, without phonons or spin–orbit coupling, but for the values that name the coupling", "program": "dft", "known_error": "In our tests HSE06 closed several narrow gaps, of up to 0.3 eV, and an optical one of 0.75 eV. A zero can also be false where the real crystal has a lower symmetry."}, "notes": ["The calculation keeps the crystal's symmetry, so it could miss a gap that needs orbitals or charges to order, or atoms to pair."], "values": {"band_gap_eV": 0.0, "band_gap_with_spin_orbit_eV": 0.0}, "structure": {"cell": {"a": 8.987, "b": 7.761, "c": 4.968, "beta": 94.73}, "sites": [["Ag", "4g", 0, 0.2368, 0], ["Te", "4i", 0.3925, 0, 0.2936], ["Cl", "4i", 0.1412, 0, 0.7764]], "relaxed_in": "r²SCAN+rVV10", "starting_structure": "a calculated one from the Alexandria database"}, "ground_state": {"method": "r²SCAN+rVV10", "program": "dft", "energy_above_hull_meV_per_atom": 110, "band_gap_eV": 0.0, "band_gap_with_spin_orbit_eV": 0.0, "magnetic_order": "none"}, "notes_on_the_results": {"notes": ["When HSE06 is made self-consistent with spin–orbit coupling, there is still no gap."]}, "run_times": {"this_property": ["HSE06 single point with band energies (6 atoms, 90 k-points, bands at 8 k-points): 28 s on 16 vCPUs (Intel Xeon).", "HSE06 single point (6 atoms, 90 k-points): 12 s on 16 vCPUs (Intel Xeon).", "r²SCAN+SOC single point with band energies (6 atoms, 180 k-points, with a search for the band edges over many further k-points): 36 s on 16 vCPUs (Intel Xeon).", "HSE06+SOC single point with band energies (6 atoms, 90 k-points, bands at 4 k-points): 4.0 min on 16 vCPUs (Intel Xeon).", "r²SCAN single point (6 atoms, 54 k-points): 8 s on 4 vCPUs (Intel Xeon).", "r²SCAN single point (6 atoms, 605 k-points): 10 s on 16 vCPUs (Intel Xeon).", "r²SCAN single point with band energies (6 atoms, 288 k-points, bands at 375 k-points): 11 s on 16 vCPUs (Intel Xeon).", "Together these used 91 vCPU-minutes."]}}